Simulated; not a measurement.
{"series": "Wet etching by HF, with 2 further water molecules: Si–CH₃, with OH or F on the centre", "what_changes": "the number of F groups on the centre", "about": "These values are gathered from the members' own records, and the series may have further members that aren't given here. A pair of members is compared in the methods that have both. The methods disagree on it if two put it in opposite orders, each by more than any stated margin, and it's otherwise too close to tell if one is within that margin. Signs are counted likewise. A percentage is null where the mean size is within the margin. Agreement between methods doesn't show that they're right.", "quantities": [{"quantity": "the free-energy barrier at 25 °C, in kJ/mol, as the largest rise from the separate reactants, their complex or an intermediate", "methods_and_checks": ["Each cluster is a free molecule, whose name gives the bond that breaks after a dash, or as atoms 1 and 2 of its SMILES, and one step's rate isn't a film's etch rate. The functionals' values are def2-TZVPD single points by PySCF 2.15.1, in SMD water unless another continuum is named, on B3LYP-D4's structures, which a learned potential proposed, and with B3LYP-D4's vibrations. Any CCSD(T) is Psi4 1.11's DLPNO, with MP2's correction to the basis limit and ωB97M-V's solvation. The separate reactants are the cluster alone, and the etchant with its waters, each at 1 mol/L but for water, which is pure. Every method's barrier is along the path whose top is the lowest found by ωB97M-V, though it may start from a minimum beside that path, and every method's highest free energy is on that same path, which needn't be the lowest by the other methods. These calculations missed their check against measurements. ωB97M-V's barriers are 13 kJ/mol (17%) off on average for molecules in water, and order 49 of 53 clearly different pairs rightly, but its differences are about as far off as the measured ones are large. Against films' etch rates it's 27 kJ/mol (30%) off for Si, Ge and their compounds, and 44 (54%) too low for metals' oxides. It orders only 24 of 35 clear pairs of films rightly, and wrongly makes nitride faster than silica in dilute HF, and Ge slower than Si in H₂O₂."], "members": [{"member": "Si(OH)₃–CH₃", "note": "Associative.", "ωB97M-V": 167.6, "PBE0-D3(BJ)": 165.8, "r²SCAN-D4": 149.8, "LC-ωPBE-D3(BJ)": 173.7, "CCSD(T)": 179.2, "ωB97M-V in C-PCM": 172.3}, {"member": "SiF₃–CH₃", "note": "Associative.", "ωB97M-V": 142.6, "PBE0-D3(BJ)": 140.4, "r²SCAN-D4": 122.7, "LC-ωPBE-D3(BJ)": 144.6, "CCSD(T)": 153.4, "ωB97M-V in C-PCM": 153.6}], "agreement": {"margin": 4.0, "all methods": {"on_each_member's_sign": {"agree": 2, "disagree": 0}, "on_each_pair's_order": {"agree": 1, "disagree": 0}}, "PBE0-D3(BJ) against ωB97M-V": {"on_each_member's_sign": {"agree": 2, "disagree": 0}, "on_each_pair's_order": {"agree": 1, "disagree": 0}, "mean_difference": -2.0, "mean_absolute_difference_as_percent_of_the_mean_size": 1.3, "mean_absolute_difference_in_changes_between_members_as_percent_of_their_mean_size": 1.6}, "r²SCAN-D4 against ωB97M-V": {"on_each_member's_sign": {"agree": 2, "disagree": 0}, "on_each_pair's_order": {"agree": 1, "disagree": 0}, "mean_difference": -18.8, "mean_absolute_difference_as_percent_of_the_mean_size": 12.2, "mean_absolute_difference_in_changes_between_members_as_percent_of_their_mean_size": 8.4}, "LC-ωPBE-D3(BJ) against ωB97M-V": {"on_each_member's_sign": {"agree": 2, "disagree": 0}, "on_each_pair's_order": {"agree": 1, "disagree": 0}, "mean_difference": 4.05, "mean_absolute_difference_as_percent_of_the_mean_size": 2.6, "mean_absolute_difference_in_changes_between_members_as_percent_of_their_mean_size": 16.4}, "CCSD(T) against ωB97M-V": {"on_each_member's_sign": {"agree": 2, "disagree": 0}, "on_each_pair's_order": {"agree": 1, "disagree": 0}, "mean_difference": 11.2, "mean_absolute_difference_as_percent_of_the_mean_size": 7.2, "mean_absolute_difference_in_changes_between_members_as_percent_of_their_mean_size": 3.2}, "ωB97M-V in C-PCM against ωB97M-V": {"on_each_member's_sign": {"agree": 2, "disagree": 0}, "on_each_pair's_order": {"agree": 1, "disagree": 0}, "mean_difference": 7.85, "mean_absolute_difference_as_percent_of_the_mean_size": 5.1, "mean_absolute_difference_in_changes_between_members_as_percent_of_their_mean_size": 25.2}}}, {"quantity": "the path's highest free energy above the separate reactants at 25 °C, in kJ/mol", "methods_and_checks": ["Each cluster is a free molecule, whose name gives the bond that breaks after a dash, or as atoms 1 and 2 of its SMILES, and one step's rate isn't a film's etch rate. The functionals' values are def2-TZVPD single points by PySCF 2.15.1, in SMD water unless another continuum is named, on B3LYP-D4's structures, which a learned potential proposed, and with B3LYP-D4's vibrations. Any CCSD(T) is Psi4 1.11's DLPNO, with MP2's correction to the basis limit and ωB97M-V's solvation. The separate reactants are the cluster alone, and the etchant with its waters, each at 1 mol/L but for water, which is pure. Every method's barrier is along the path whose top is the lowest found by ωB97M-V, though it may start from a minimum beside that path, and every method's highest free energy is on that same path, which needn't be the lowest by the other methods. These calculations missed their check against measurements. ωB97M-V's barriers are 13 kJ/mol (17%) off on average for molecules in water, and order 49 of 53 clearly different pairs rightly, but its differences are about as far off as the measured ones are large. Against films' etch rates it's 27 kJ/mol (30%) off for Si, Ge and their compounds, and 44 (54%) too low for metals' oxides. It orders only 24 of 35 clear pairs of films rightly, and wrongly makes nitride faster than silica in dilute HF, and Ge slower than Si in H₂O₂."], "members": [{"member": "Si(OH)₃–CH₃", "ωB97M-V": 167.6, "PBE0-D3(BJ)": 165.8, "r²SCAN-D4": 149.8, "LC-ωPBE-D3(BJ)": 173.7, "CCSD(T)": 179.2, "ωB97M-V in C-PCM": 172.3}, {"member": "SiF₃–CH₃", "ωB97M-V": 142.6, "PBE0-D3(BJ)": 140.4, "r²SCAN-D4": 122.7, "LC-ωPBE-D3(BJ)": 144.6, "CCSD(T)": 153.4, "ωB97M-V in C-PCM": 153.6}], "agreement": {"margin": 4.0, "all methods": {"on_each_member's_sign": {"agree": 2, "disagree": 0}, "on_each_pair's_order": {"agree": 1, "disagree": 0}}, "PBE0-D3(BJ) against ωB97M-V": {"on_each_member's_sign": {"agree": 2, "disagree": 0}, "on_each_pair's_order": {"agree": 1, "disagree": 0}, "mean_difference": -2.0, "mean_absolute_difference_as_percent_of_the_mean_size": 1.3, "mean_absolute_difference_in_changes_between_members_as_percent_of_their_mean_size": 1.6}, "r²SCAN-D4 against ωB97M-V": {"on_each_member's_sign": {"agree": 2, "disagree": 0}, "on_each_pair's_order": {"agree": 1, "disagree": 0}, "mean_difference": -18.8, "mean_absolute_difference_as_percent_of_the_mean_size": 12.2, "mean_absolute_difference_in_changes_between_members_as_percent_of_their_mean_size": 8.4}, "LC-ωPBE-D3(BJ) against ωB97M-V": {"on_each_member's_sign": {"agree": 2, "disagree": 0}, "on_each_pair's_order": {"agree": 1, "disagree": 0}, "mean_difference": 4.05, "mean_absolute_difference_as_percent_of_the_mean_size": 2.6, "mean_absolute_difference_in_changes_between_members_as_percent_of_their_mean_size": 16.4}, "CCSD(T) against ωB97M-V": {"on_each_member's_sign": {"agree": 2, "disagree": 0}, "on_each_pair's_order": {"agree": 1, "disagree": 0}, "mean_difference": 11.2, "mean_absolute_difference_as_percent_of_the_mean_size": 7.2, "mean_absolute_difference_in_changes_between_members_as_percent_of_their_mean_size": 3.2}, "ωB97M-V in C-PCM against ωB97M-V": {"on_each_member's_sign": {"agree": 2, "disagree": 0}, "on_each_pair's_order": {"agree": 1, "disagree": 0}, "mean_difference": 7.85, "mean_absolute_difference_as_percent_of_the_mean_size": 5.1, "mean_absolute_difference_in_changes_between_members_as_percent_of_their_mean_size": 25.2}}}, {"quantity": "the free energy of the whole reaction with the neutral reagent, between separate molecules with no explicit water at 25 °C, in kJ/mol", "methods_and_checks": ["Each cluster is a free molecule, whose name gives the bond that breaks after a dash, or as atoms 1 and 2 of its SMILES, and one step's rate isn't a film's etch rate. The functionals' values are def2-TZVPD single points by PySCF 2.15.1, in SMD water unless another continuum is named, on B3LYP-D4's structures, which a learned potential proposed, and with B3LYP-D4's vibrations. Any CCSD(T) is Psi4 1.11's DLPNO, with MP2's correction to the basis limit and ωB97M-V's solvation. The separate reactants are the cluster alone, and the etchant with its waters, each at 1 mol/L but for water, which is pure.", "Against eight measured equilibria, ωB97M-V's net reactions are 28 kJ/mol (109%) too favourable for the four in which HF replaces a borate's OH, and 6 (47%) off on average for the rest.", "Against the NBS tables (Wagman et al., J. Phys. Chem. Ref. Data 11, Suppl. 2, 1982), ωB97M-V in SMD hydrates a lone HF 14 kJ/mol (43%) too weakly, and a water 4 kJ/mol (16%) too strongly, which by itself makes the side with HF too high."], "members": [{"member": "Si(OH)₃–CH₃", "ωB97M-V": -133.4, "PBE0-D3(BJ)": -126.5, "r²SCAN-D4": -139.9, "LC-ωPBE-D3(BJ)": -127.5, "CCSD(T)": -135.2, "ωB97M-V in C-PCM": -139.3}, {"member": "SiF₃–CH₃", "ωB97M-V": -93.1, "PBE0-D3(BJ)": -87.0, "r²SCAN-D4": -101.4, "LC-ωPBE-D3(BJ)": -85.7, "CCSD(T)": -99.3, "ωB97M-V in C-PCM": -100.1}], "agreement": {"margin": 4.0, "all methods": {"on_each_member's_sign": {"agree": 2, "disagree": 0}, "on_each_pair's_order": {"agree": 1, "disagree": 0}}, "PBE0-D3(BJ) against ωB97M-V": {"on_each_member's_sign": {"agree": 2, "disagree": 0}, "on_each_pair's_order": {"agree": 1, "disagree": 0}, "mean_difference": 6.5, "mean_absolute_difference_as_percent_of_the_mean_size": 5.7, "mean_absolute_difference_in_changes_between_members_as_percent_of_their_mean_size": 2.0}, "r²SCAN-D4 against ωB97M-V": {"on_each_member's_sign": {"agree": 2, "disagree": 0}, "on_each_pair's_order": {"agree": 1, "disagree": 0}, "mean_difference": -7.4, "mean_absolute_difference_as_percent_of_the_mean_size": 6.5, "mean_absolute_difference_in_changes_between_members_as_percent_of_their_mean_size": 4.5}, "LC-ωPBE-D3(BJ) against ωB97M-V": {"on_each_member's_sign": {"agree": 2, "disagree": 0}, "on_each_pair's_order": {"agree": 1, "disagree": 0}, "mean_difference": 6.65, "mean_absolute_difference_as_percent_of_the_mean_size": 5.9, "mean_absolute_difference_in_changes_between_members_as_percent_of_their_mean_size": 3.7}, "CCSD(T) against ωB97M-V": {"on_each_member's_sign": {"agree": 2, "disagree": 0}, "on_each_pair's_order": {"agree": 1, "disagree": 0}, "mean_difference": -4.0, "mean_absolute_difference_as_percent_of_the_mean_size": 3.5, "mean_absolute_difference_in_changes_between_members_as_percent_of_their_mean_size": 10.9}, "ωB97M-V in C-PCM against ωB97M-V": {"on_each_member's_sign": {"agree": 2, "disagree": 0}, "on_each_pair's_order": {"agree": 1, "disagree": 0}, "mean_difference": -6.45, "mean_absolute_difference_as_percent_of_the_mean_size": 5.7, "mean_absolute_difference_in_changes_between_members_as_percent_of_their_mean_size": 2.7}}}]}